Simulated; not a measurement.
{"formula": "In6MoO12", "space_group": "R-3", "property": "point defect", "of": {"defect": "Tb on In's site"}, "method": {"name": "HSE06 supercell at one k-point, with the atoms held where r²SCAN left them after a search in PBEsol, and corrected for its size, with the 4f electrons of Tb held in the core, as many as Tb³⁺ has", "program": "VASP 6.6.1, with our DFT code for the band gap and the permittivities, and pydefect 0.10.1 for the correction", "known_error": "This sort of defect wasn't checked systematically, but donors' levels deeper than 0.1 eV were 0.3 eV from measured ones on average, and anion vacancies' 0.5 eV; any level at which the 4f shell of Tb gains or loses an electron is missing, and so is any charge that needs one."}, "notes": ["Charges from +2 to −2 were calculated, in a supercell of 76 atoms whose images lie 9.5 Å apart. There, at one mean-value k-point, away from Γ, VASP relaxed 16 defect structures with PBEsol, and then, with r²SCAN, the best at each charge that the defect held. A relaxation stops, often at its first step in the second functional, once it is predicted to gain under 4 meV more in the first or 8 meV in the second, and that gain is counted. One that runs out of steps may have up to 50 meV left. The size correction (after Kumagai and Oba) uses a static permittivity of 21 to 99 by axis.", "The 4f electrons of Tb are held in the core, so any band edge, level or trapping that they would bring is left out.", "An electron that might trap itself beside it wasn't sought. This Tb has no valence electron left to give once the defect's charge is 0, so at +2 the further holes are on the host's atoms. Only the nearest neighbours are listed, so longer bonds may be left out.", "In such a compound of Mo, HSE06's gap may be too wide as well as too narrow, and the levels' depths err with it.", "The remaining notes are on the crystal's structure and ground state.", "The gap in r²SCAN is typically 20 to 30% too narrow, by our tests."], "caution": "Some of these results are doubtful; see the notes after them.", "values": {"host_band_gap_eV": 3.67, "stable_charges": null, "transition_levels": [{"charges": "+2/+1", "above_valence_band_eV": null, "below_conduction_band_eV": null}, {"charges": "+1/0", "above_valence_band_eV": null, "below_conduction_band_eV": null}]}, "structure": {"cell": {"a": 9.508, "c": 8.951}, "sites": [["In", "18f", 0.0336, 0.2497, 0.6445], ["Mo", "3a", 0, 0, 0], ["O", "18f", 0.0172, 0.1768, 0.8814], ["O", "18f", 0.0195, 0.2187, 0.3946]], "relaxed_in": "r²SCAN", "starting_structure": "a calculated one from the Alexandria database"}, "ground_state": {"method": "r²SCAN", "program": "our DFT code", "energy_above_hull_meV_per_atom": 32, "magnetic_order": "none"}, "notes_on_the_results": {"notes": ["VASP then ran HSE06 on three of the defect's structures and on the perfect cell, with the atoms held. Those are the states that were stable in r²SCAN or might become so, and the hybrid hasn't tested any other charge. The valence-band top is the perfect cell's highest level, moved by r²SCAN's step from its k-point to the true top, and the gap of 3.7 eV is HSE06's by our DFT code.", "The study in r²SCAN has these doubts. A hole traps itself beside it by 0.72 eV, and in the perfect crystal by 0.85 eV, so the defect hardly binds it, and the energy and levels at a charge of +1 aren't counted. Whether a charge more positive than 0 is stable isn't known, since that turns on an energy that this method can't give. The hybrid ran only on its structures, so a level beside a charge of +1 isn't settled here either.", "As the Fermi level rises through the gap, the defect's charge seems to go from +2 to +1, then 0. (+2/+1) isn't settled, and came out 0.64 eV above the valence-band top and 3.03 eV below the conduction-band bottom. (+1/0) isn't settled, and came out 0.77 eV above the valence-band top and 2.90 eV below the conduction-band bottom. No negative state was found to be stable in the gap.", "Counting from the valence-band top, the study from r²SCAN's energies, in the same gap, has (+2/+1) unsettled at 0.49 eV; (+1/0) at 0.72 eV. That study's energy at a charge of +1 isn't plain r²SCAN's, whose self-interaction tends to spread a carrier. The trapped hole's energy is taken from its orbital, as calculated in the same structure without that carrier. Not all of that study's levels are settled.", "At a charge of 0, it has 7 O at 2.20 to 2.51 Å, where In had 6 O at 2.07 to 2.29 Å. At a charge of +1, with one unpaired electron and 73% of the atoms' spin on one O, it has 7 O at 2.17 to 2.53 Å, where In had 6 O at 2.07 to 2.29 Å. At a charge of +2, it has 7 O at 2.19 to 2.42 Å, where In had 6 O at 2.07 to 2.29 Å, and lies 0.3 Å off the site, and 3 O atoms have moved 0.6 to 0.7 Å off their sites, and two O have formed a bond of 1.57 Å.", "At a charge of +2, HSE06 leaves a force of 1.2 eV/Å, net of any in the perfect cell, on an atom, so that state might gain up to some tenths of an eV by relaxing. With self-interaction taken out, the study in r²SCAN traps a hole 0.72 eV from the valence-band top, at a charge of +1. Methods can differ by half an eV or more on such a carrier, even on one structure."]}, "run_times": {"this_property": ["Our DFT code, r²SCAN single point (19 atoms, 54 k-points): 9 s on 4 vCPUs (Intel Xeon 6975P-C).", "Our DFT code, HSE06 single point with band energies (19 atoms, 54 k-points, bands at 3 k-points): 57 s on 16 vCPUs (AMD EPYC).", "Our DFT code, r²SCAN single point with band energies (19 atoms, 100 k-points, bands at 4 k-points): 5 s on 16 vCPUs (Intel Xeon).", "Our DFT code, r²SCAN DFPT Γ-point phonons, permittivity and Born charges with their ground state (19 atoms, 81 k-points, further k-points of its own for the field's response): 62 s on 16 vCPUs (AMD EPYC).", "Our DFT code, r²SCAN DFPT Γ-point phonons with their ground state (19 atoms, 275 k-points): 84 s on 16 vCPUs (AMD EPYC).", "pydefect, finite-size charge corrections, 23 runs: 2 to 7 s each on 4 vCPUs, summing to 75 s.", "Its runs, timed or not, include those on the perfect crystal, and the semilocal search for the defect's structures."]}}